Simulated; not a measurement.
{"material": "amorphous Al₅₇Hf₄₃ oxide", "family": "amorphous high-κ oxides", "design": {"base": "Hf", "second": "Al", "second_percent": 57, "third": null, "third_percent": 0, "fourth": null, "fourth_percent": 0, "nitrogen": 0}, "nominal_atomic_percent": {"Al": 20.99, "Hf": 15.84, "O": 63.17}, "method": "One cell of this glass, which learned potentials quenched from the melt and DFT then relaxed. One cell's values scatter about the glass's. Springs kept the hot anions from pairing. So fast a quench leaves more disorder than a real glass has, and the composition may really crystallise or unmix. VASP then calculated the cells in r²SCAN+rVV10 at one k-point, without spin. A cell counts as relaxed if no force is over 0.15 eV/Å. A learned potential proposes how the ions follow a strain or a field, and directions in which it slides are pinned. That can leave one cell's modulus a fifth too high. The moduli are Voigt's averages, an upper bound. Neighbours are counted within 1.32 times the cation's usual distance to its three nearest anions, and their means are over the cations. The mean bond length averages each kind of bond's median. The formation energy is from the elements' crystals and molecules, whose runs had their own cutoff and k-meshes, with no correction. The electrons' responses are plain r²SCAN's. The spectrum is of independent electrons on a finer mesh, with the empty bands raised by HSE06's shift. Tauc's line is fitted where α is 30,000 to 200,000 per cm, and no gap is given where it ends well below the cells' lowest transitions. The index is at 633 nm, from ε∞ in a finite field, with that spectrum's dispersion.", "check_against_measurements": {"summary": "Against measurements on dense films and bulk glasses of oxides and oxynitrides, this method's mean error, and its root-mean-square error in a change, were: density 1% low and 5% (45 cases); Young's modulus 18% low and 21% (29 cases); index 1% high and 3% (34 cases); dielectric constant κ 3% low and 37% (76 cases); Tauc gap 13% low and 23% (31 cases, and 1 with no value). Over amorphous materials of all sorts, they were 1% high and 2% for 50 bond lengths, and 1% high and 13% for 53 coordination numbers. No formation energy or thermal conductivity was compared.", "properties": {"density": {"bar": "met", "least_change_taken_as_resolved": "12%"}, "Young's modulus": {"bar": "missed, with an error in a change of 21% (23% among films), against a bar of 11% and 64% for predicting no change", "least_change_taken_as_resolved": "26%"}, "refractive index": {"bar": "missed, with an error in a change of 4.1% among films, against a bar of 3.5% and 19% for predicting no change", "least_change_taken_as_resolved": "7%"}, "dielectric constant κ": {"bar": "missed, with an error in a change of 37% (45% among films), against a bar of 15% and 90% for predicting no change", "least_change_taken_as_resolved": "57%"}, "Tauc gap": {"bar": "missed, with an error in a change of 23%, against a bar of 9% and 39% for predicting no change", "least_change_taken_as_resolved": "26%"}, "mean bond length": {"bar": "missed, with an error in a change of 2.7% among films, against a bar of 2% and 22% for predicting no change", "least_change_taken_as_resolved": "4%"}, "mean coordination number": {"bar": "missed, with an error in a change of 13% (15% among films), against a bar of 10% and 69% for predicting no change", "least_change_taken_as_resolved": "17%"}}}, "atoms_in_the_cell": {"Al": 22, "Hf": 16, "O": 65}, "density_g_per_cm3": 6.333, "youngs_modulus_gpa": 155.745, "mean_coordination": 5.342, "mean_bond_length_angstrom": 1.954, "formation_energy_ev_per_atom": -3.448, "static_dielectric_constant": 12.985, "refractive_index": 1.879, "tauc_gap_ev": 5.693, "bulk_modulus_gpa": 125.875, "shear_modulus_gpa": 60.19, "electronic_dielectric_constant": 3.454, "hse06_gap_between_levels_at_gamma_ev": 5.483, "failures": [], "structure_from_the_learned_potential": {"cubic_cell_side_angstrom": 10.569, "positions_angstrom": {"Al": [[1.026, 0.876, 7.023], [0.673, 0.867, 2.649], [5.519, 5.148, 3.713], [4.027, 5.224, 6.773], [2.718, 9.902, 9.267], [5.105, 0.633, 0.129], [0.507, 8.227, 3.047], [8.239, 1.291, 6.66], [10.386, 9.335, 9.845], [4.373, 8.136, 7.0], [8.688, 4.57, 6.34], [7.655, 8.358, 7.585], [9.31, 1.812, 9.572], [10.152, 6.694, 7.997], [8.2, 0.939, 1.247], [10.494, 6.416, 0.455], [6.574, 5.953, 8.166], [2.633, 9.261, 1.282], [1.902, 6.599, 5.399], [7.028, 0.068, 8.996], [5.956, 3.618, 5.993], [5.732, 2.459, 8.209]], "Hf": [[1.926, 3.307, 4.685], [8.452, 2.313, 3.849], [2.645, 5.947, 2.027], [6.068, 10.458, 5.415], [1.188, 3.286, 0.446], [4.251, 3.775, 0.13], [7.734, 7.657, 0.27], [10.354, 9.038, 6.097], [7.433, 4.26, 0.75], [1.179, 4.045, 7.966], [5.144, 2.321, 3.018], [8.147, 7.669, 4.042], [9.976, 5.026, 3.295], [4.527, 7.174, 9.947], [2.901, 10.056, 4.414], [5.4, 8.033, 2.547]], "O": [[4.519, 1.946, 1.112], [5.334, 0.88, 8.939], [1.906, 1.306, 3.927], [3.427, 6.911, 6.248], [3.692, 10.221, 0.155], [6.695, 6.403, 3.294], [0.077, 2.853, 9.224], [1.514, 10.138, 5.931], [0.384, 4.877, 1.39], [3.58, 5.624, 0.182], [4.242, 6.336, 3.155], [4.678, 5.785, 8.335], [6.835, 0.309, 0.262], [1.501, 9.23, 10.352], [9.722, 8.025, 0.213], [6.314, 8.858, 4.266], [7.01, 1.598, 2.495], [8.412, 3.997, 2.552], [3.695, 8.539, 8.605], [2.751, 3.879, 1.626], [5.239, 5.194, 5.474], [9.468, 0.997, 2.577], [5.634, 4.242, 1.844], [1.162, 7.238, 1.63], [0.529, 7.127, 6.427], [3.8, 3.49, 4.025], [7.988, 1.563, 8.47], [9.495, 0.247, 10.364], [4.596, 3.469, 7.225], [1.308, 2.541, 6.543], [8.507, 2.578, 0.373], [4.667, 0.872, 4.318], [8.314, 6.704, 8.171], [9.867, 0.441, 6.89], [6.377, 1.926, 6.586], [1.339, 9.776, 2.487], [5.759, 8.256, 0.541], [2.283, 4.8, 6.362], [9.887, 9.049, 4.133], [1.894, 0.549, 8.439], [8.761, 2.872, 5.863], [0.007, 3.144, 3.885], [8.823, 5.593, 4.905], [7.885, 0.683, 4.945], [1.867, 8.031, 4.269], [10.091, 4.904, 7.306], [1.162, 1.569, 1.164], [2.576, 3.509, 9.497], [3.926, 9.459, 2.773], [7.07, 10.122, 7.211], [6.447, 6.1, 10.029], [0.556, 5.934, 9.357], [6.463, 3.416, 4.262], [7.108, 4.537, 7.166], [6.026, 3.412, 9.754], [8.439, 8.254, 6.005], [9.733, 6.963, 2.921], [6.038, 7.6, 7.413], [4.246, 9.554, 5.968], [1.51, 5.359, 3.971], [10.194, 8.598, 8.212], [3.504, 7.714, 1.13], [7.598, 8.971, 9.277], [7.586, 8.426, 2.13], [8.702, 5.778, 0.511]]}}, "structure_relaxed_by_dft": {"cubic_cell_side_angstrom": 10.558, "positions_angstrom": {"Al": [[1.043, 0.883, 7.007], [0.678, 0.873, 2.636], [5.504, 5.135, 3.701], [4.031, 5.222, 6.758], [2.724, 9.898, 9.253], [5.101, 0.606, 0.145], [0.507, 8.222, 3.041], [8.231, 1.289, 6.658], [10.36, 9.323, 9.834], [4.368, 8.131, 6.999], [8.682, 4.573, 6.341], [7.653, 8.344, 7.584], [9.304, 1.81, 9.56], [10.146, 6.678, 7.989], [8.201, 0.926, 1.251], [10.477, 6.423, 0.464], [6.567, 5.943, 8.165], [2.613, 9.233, 1.274], [1.906, 6.594, 5.392], [7.027, 0.062, 8.994], [5.953, 3.61, 5.987], [5.69, 2.434, 8.2]], "Hf": [[1.927, 3.313, 4.665], [8.448, 2.311, 3.854], [2.634, 5.945, 2.03], [6.065, 10.448, 5.421], [1.158, 3.31, 0.433], [4.233, 3.752, 0.132], [7.719, 7.646, 0.282], [10.345, 9.032, 6.095], [7.422, 4.247, 0.765], [1.199, 4.038, 7.947], [5.14, 2.316, 3.014], [8.135, 7.667, 4.041], [9.959, 5.032, 3.296], [4.519, 7.157, 9.94], [2.912, 10.06, 4.404], [5.396, 8.02, 2.551]], "O": [[4.51, 1.926, 1.118], [5.321, 0.854, 8.938], [1.916, 1.32, 3.903], [3.436, 6.908, 6.228], [3.679, 10.199, 0.164], [6.691, 6.387, 3.253], [0.076, 2.848, 9.189], [1.509, 10.136, 5.904], [0.39, 4.9, 1.405], [3.6, 5.607, 0.209], [4.232, 6.327, 3.158], [4.667, 5.777, 8.328], [6.834, 0.307, 0.266], [1.488, 9.23, 10.321], [9.704, 8.027, 0.231], [6.308, 8.836, 4.274], [7.004, 1.595, 2.488], [8.397, 3.997, 2.556], [3.679, 8.521, 8.599], [2.73, 3.865, 1.62], [5.252, 5.191, 5.468], [9.462, 0.989, 2.58], [5.621, 4.224, 1.853], [1.168, 7.257, 1.616], [0.536, 7.124, 6.423], [3.81, 3.512, 4.015], [7.978, 1.557, 8.465], [9.481, 0.244, 10.35], [4.577, 3.458, 7.211], [1.316, 2.543, 6.514], [8.512, 2.576, 0.378], [4.662, 0.87, 4.319], [8.305, 6.69, 8.159], [9.869, 0.451, 6.893], [6.362, 1.914, 6.581], [1.338, 9.774, 2.482], [5.75, 8.252, 0.537], [2.287, 4.806, 6.342], [9.879, 9.034, 4.132], [1.966, 0.582, 8.398], [8.749, 2.872, 5.866], [10.556, 3.144, 3.886], [8.806, 5.598, 4.905], [7.883, 0.676, 4.945], [1.874, 8.011, 4.249], [10.094, 4.901, 7.296], [1.131, 1.588, 1.144], [2.568, 3.525, 9.483], [3.92, 9.451, 2.764], [7.07, 10.108, 7.21], [6.434, 6.091, 10.028], [0.558, 5.933, 9.36], [6.464, 3.396, 4.262], [7.102, 4.528, 7.165], [6.011, 3.389, 9.741], [8.429, 8.253, 6.001], [9.72, 6.963, 2.896], [6.03, 7.595, 7.419], [4.243, 9.543, 5.964], [1.498, 5.356, 3.975], [10.168, 8.588, 8.203], [3.503, 7.697, 1.138], [7.594, 8.955, 9.275], [7.57, 8.441, 2.137], [8.694, 5.765, 0.514]]}}, "run_times": ["melt and quench on the learned potential PET-MAD-S 1.6 (with VASP's single points, to correct its pressure), 6 runs (98 to 103 atoms): 3,784 to 7,828 s each on 4 vCPUs (AMD EPYC, Intel Xeon).", "r²SCAN+rVV10 relaxation in VASP, 6 runs (98 to 103 atoms): 271 to 501 s each on 16 vCPUs (AMD EPYC, Intel Xeon).", "r²SCAN response to a field in VASP, 4 runs (98 to 103 atoms): 561 to 1,178 s each on 16 vCPUs (AMD EPYC, Intel Xeon).", "r²SCAN+rVV10 force constants in VASP, 4 runs (98 to 103 atoms): 448 to 1,754 s each on 16 vCPUs (AMD EPYC, Intel Xeon).", "r²SCAN+rVV10 elastic constants in VASP, 6 runs (98 to 103 atoms): 734 to 1,815 s each on 16 vCPUs (AMD EPYC, Intel Xeon).", "HSE06 levels in VASP, 4 runs (98 to 103 atoms): 117 to 179 s each on 16 vCPUs (AMD EPYC, Intel Xeon).", "r²SCAN optical spectrum in VASP, 4 runs (98 to 103 atoms): 405 to 688 s each on 16 vCPUs (AMD EPYC)."]}